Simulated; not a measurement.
{"formula": "Cs6TcP4", "space_group": "P6_3mc", "property": "band gap", "method": {"name": "HSE06, without phonons or spin–orbit coupling", "program": "dft", "known_error": "In our tests HSE06 closed several narrow gaps, of up to 0.3 eV, and an optical one of 0.75 eV. A zero can also be false where the real crystal has a lower symmetry."}, "notes": ["The run keeps the crystal's symmetry, so it could miss a gap that needs orbitals or charges to order.", "An atomic sphere holds only a third to three quarters of a 4d or 5d ion's spin."], "caution": "The crystal's structure or ground state is in some doubt; see the notes after the results.", "structure": {"cell": {"a": 10.706, "c": 8.548}, "sites": [["Cs", "6c", 0.144, 0.856, 0], ["Cs", "6c", 0.4635, 0.5365, 0.3099], ["Tc", "2b", "1/3", "2/3", 0.7086], ["P", "2b", "1/3", "2/3", 0.9729], ["P", "6c", 0.218, 0.782, 0.6247]], "relaxed_in": "r²SCAN+rVV10", "starting_structure": "a guess, made by putting other elements into another crystal's structure, and relaxing or resizing it with learned potentials"}, "values": {"band_gap_eV": 0.0, "sizes_of_the_largest_moments_within_atomic_spheres_μB": {"Tc": 0.37}}, "ground_state": {"method": "r²SCAN+rVV10", "program": "dft", "energy_above_hull_meV_per_atom": 0, "band_gap_eV": 0.0, "magnetic_order": "antiferromagnetic", "kind_of_order_is_decided_in_this_method": false}, "notes_on_the_results": {"notes": ["The remaining notes are on the crystal's structure and ground state.", "The magnetic order is undecided, since the lowest states are too close to rank with confidence. DFT often gives a metal weak moments that the real one lacks, so this one's may not be real.", "The ground state's Fermi level lies about 0.3 eV above a gap of about 0.4 eV, with 4 electrons between them for every 44 atoms."]}, "run_times": {"this_property": ["HSE06 single point with band energies (44 atoms, 4 k-points, bands at 10 k-points, spin-polarised): 29 min on 32 vCPUs (Intel Xeon)."]}}